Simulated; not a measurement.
{"formula": "Rb2LaNb2O7Cl", "space_group": "P4/mmm", "property": "spin–orbit splittings at the band edges", "method": {"name": "r²SCAN with spin–orbit coupling", "program": "dft", "known_error": "In our tests on 11 semiconductors with no atom heavier than tellurium, r²SCAN's split-off energies were typically 5% under the measured ones (in Carrier and Wei, arXiv:cond-mat/0403409), while its gaps are usually too narrow, and its spin splittings have had only one test against measurement (Sakano et al., arXiv:1205.3005)."}, "notes": ["The bands, and so the gap, were made self-consistent with spin–orbit coupling, with no atom moved.", "The crystal has an inversion, which with time reversal keeps every level twofold, so no band's spins are split.", "Coordinates of k are in the reciprocal axes of the conventional cell.", "The remaining notes are on the crystal's structure and ground state.", "The gap in r²SCAN is typically 20 to 30% too narrow, by our tests."], "structure": {"cell": {"a": 3.886, "c": 15.077}, "sites": [["Rb", "2g", 0, 0, 0.3669], ["La", "1a", 0, 0, 0], ["Nb", "2h", 0.5, 0.5, 0.1518], ["O", "1c", 0.5, 0.5, 0], ["O", "2h", 0.5, 0.5, 0.2694], ["O", "4i", 0, 0.5, 0.1233], ["Cl", "1d", 0.5, 0.5, 0.5]], "relaxed_in": "r²SCAN", "starting_structure": "a measured one from the Crystallography Open Database"}, "values": {"r²SCAN_gap_without_the_coupling_eV": 2.07, "r²SCAN_gap_with_the_coupling_eV": 2.06, "valence_top_at": "X", "conduction_bottom_at": "near k = (0, 0, 0.33)", "valence_spin_splitting_meV": 0, "valence_spin_splitting_coefficient_α_eV_Å": 0, "conduction_spin_splitting_meV": 0, "conduction_spin_splitting_coefficient_α_eV_Å": 0}, "ground_state": {"method": "r²SCAN", "program": "dft", "energy_above_hull_meV_per_atom": 19, "magnetic_order": "none"}, "notes_on_the_results": {"notes": ["Without the coupling, the valence edge at X has three levels within 283 meV. With it, the second pair of levels there lies 211 meV lower than the first, and the third 289 meV lower. The closest fit to one threefold level has a split-off energy of 35 meV. That doesn't count as a value, since unrelated levels can fit so small an energy by chance.", "Without the coupling, the conduction edge isn't a threefold level that lies clear of the other bands, so it gets no split-off energy."]}, "run_times": {"this_property": ["r²SCAN+SOC single point with band energies (13 atoms, 36 k-points, with a search for the band edges over many further k-points): 12 s on 16 vCPUs (AMD EPYC)."]}}